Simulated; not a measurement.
{"formula": "V6FeSn", "space_group": "Pm-3", "property": "magnetic moments under pressure", "method": {"name": "r²SCAN, from cells of slightly less and more volume with the shape and atoms relaxed, at 0 K", "program": "dft", "known_error": "In our tests of r²SCAN on three strongly magnetic metals, the net moment's fall with pressure was within 12% of the measured one in two of them, but three times too small in YFe₂, and in 29 crystals whose d ln m/d ln V was 1 or more, another meta-GGA found no magnetic order in half, and typically differed by a factor of two in the rest."}, "notes": ["The values leave out spin–orbit coupling.", "The remaining notes are on the crystal's structure and ground state.", "r²SCAN puts the magnetic metals Cr, Fe and Co too low in energy beside many of their compounds, so one that has been made can seem unstable, most of all where that element is among its competing phases.", "r²SCAN can give a metal moments that are too large, or that the real one lacks, and can choose the wrong order."], "caution": "The crystal's structure or ground state is in some doubt; see the notes after the results.", "structure": {"cell": {"a": 4.809}, "sites": [["V", "6f", 0.2344, 0, 0.5], ["Fe", "1a", 0, 0, 0], ["Sn", "1b", 0.5, 0.5, 0.5]], "relaxed_in": "r²SCAN", "starting_structure": "a guess, made by putting other elements into a structure that a learned potential had relaxed, and scaling its cell"}, "values": {"log_moment_slope_with_log_volume": 3.74, "hydrostatic_bulk_modulus_GPa": 166}, "ground_state": {"method": "r²SCAN", "program": "dft", "energy_above_hull_meV_per_atom": 86, "magnetic_order": "antiferromagnetic"}, "notes_on_the_results": {"notes": ["With 2% less and more volume (steps of 0.02 in ln V), and the shape and atoms relaxed, in the same magnetic order, the pressure changes by +3.48 and −3.18 GPa, which is a bulk modulus of 166 GPa.", "The integral of the spin density's size, which is 0.58 μB per atom, changes by −7.21% when squeezed and by +7.75% when stretched, so d ln m/d ln V is 3.74.", "The remaining notes are on the crystal's structure and ground state.", "In its magnetic order, a distortion strains the crystal by up to 0.7%, which is averaged out in the structure that is given."]}, "run_times": {"this_property": ["r²SCAN relaxation in a fixed cell, 6 runs (16 atoms, 384 k-points, spin-polarised): from 48 s (3 steps) to 72 s (4 steps) on 16 vCPUs (AMD EPYC), summing to 6.0 min."]}}